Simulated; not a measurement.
{"formula": "LaY2P", "space_group": "R-3m", "property": "a calculation that gave no result", "of": {"calculation": "magnetocrystalline anisotropy", "settings": {"functional": "r2SCAN", "self-consistent": false}}, "method": {"name": "magnetocrystalline anisotropy, for the crystal as relaxed in r²SCAN+rVV10", "program": "dft"}, "notes": ["The remaining notes are on the crystal's structure and ground state.", "r²SCAN+rVV10 can give a metal moments that are too large, or that the real one lacks, and can choose the wrong order."], "structure": {"cell": {"a": 3.845, "c": 28.985}, "sites": [["La", "3a", 0, 0, 0], ["Y", "6c", 0, 0, 0.2224], ["P", "3b", 0, 0, 0.5]], "relaxed_in": "r²SCAN+rVV10", "starting_structure": "a calculated one from the Alexandria database"}, "ground_state": {"method": "r²SCAN+rVV10", "program": "dft", "energy_above_hull_meV_per_atom": 110, "magnetic_order": "antiferromagnetic"}, "notes_on_the_results": {"notes": ["The anisotropy is not settled, since the spins' response to spin–orbit coupling could not be solved."]}, "run_times": {"this_calculation": ["r²SCAN single point with force-theorem magnetic anisotropy, stopped by an error, 2 runs (8 atoms, 196 k-points, spin-polarised): 28 to 41 s each on 16 vCPUs (Intel Xeon)."]}}